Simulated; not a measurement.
{"film": "Ru", "face": "Ru(0001)", "precursor": "Ru(CH2CHCH2)2(cod)", "co_reactants": ["CH3CH2OH"], "abbreviations": {"cod": "1,5-cyclooctadiene, C8H12"}, "about": "A calculated cycle of thermal atomic layer deposition (ALD), in growth on one face of the film itself, so it says nothing of nucleation on another material. Its values are calculated, and use a measurement only where they say so. The precursor and the process may never have been tried, and volatility wasn't calculated. * marks an adsorbed species, (g) a gas and (s) a solid. Formulas show which atoms are joined, and no multiple bonds.", "caveat": "In rev-vdW-DF2's tests of this slab with Cl, CO and an adatom, a finer k-mesh than the energies' moved an energy of adsorption by up to 0.01 eV (0.5%), a wider cell (where the site was the same) by 0.01 eV (0.6%), and more held layers by 0.07 eV (3.3%), where the percentages are of those energies' mean size.", "series": ["Thermal ALD on Ru(0001) with CH3CH2OH, in which the metal's precursor changes", "Thermal ALD on Ru(0001) from Ru(CH2CHCH2)2(cod), in which the co-reactant changes", "Thermal ALD from Ru(CH2CHCH2)2(cod) and CH3CH2OH, in which the film or its face changes"], "conditions": "Ru(CH2CHCH2)2(cod) at 10 Pa for 2 s, then CH3CH2OH at 100 Pa for 10 s, each followed by 5 s in vacuum.", "method": {"slab": "The slab was cut from the crystal at rev-vdW-DF2's lattice (a = 2.711, c = 4.276 Å), and is 6.4 Å thick, with its lowest 50% of atoms held.", "dft": "Plane-wave PAW DFT in our DFT code. Each adsorbed fragment and each step was calculated alone on a slab about 11 to 14 Å wide. Learned potentials proposed poses and paths, and rev-vdW-DF2 gave the structures and the adsorbates' harmonic vibrations. r²SCAN+rVV10, optB88-vdW and RPBE are single points on those. optB88-vdW is close kin to rev-vdW-DF2, so their agreement shows little. RPBE has no dispersion, and can leave a molecule unbound on those structures, which acts as a false barrier to its landing, so its kinetics means little for bulky precursors.", "network": "The steps were listed by rule: the loss of each ligand, the scissions of small fragments, chosen transfers of H and of ligands, and the ways to volatile products. A step outside that list may be faster. A metal complex or silane that any of our cycles doses is taken only in the pose in which it lands, even where a step makes it on the face. Some have a form that is lower by 0.2 to about 2 eV, so such a step can be far too slow. A larger ligand breaks down only by the one or two routes that a rough search with the learned potential PET-MAD found easiest, and takes H in one order. That choice matters: for one Ru precursor, adding other cycles' carbon fragments cut the growth 7 to 600 times, and the precursor's own deposition thousands of times.", "rates": "Harmonic transition-state theory, on the adsorbates' own modes less a saddle's lowest, with those under 50 cm⁻¹ raised to that, and ideal gases with their full entropy. There's no tunnelling, and equivalent paths count once. Diffusion and a molecule's landing in its adsorbed state are assumed to have no barrier. An atom joins or leaves a solid, with no barrier, as a bare adatom. On a flat face a lone one usually lies well above the solid, so the last ligand may leave more easily at a real step or island. A metal atom can also do so with one of the face's O, as at a kink, and in a further run with one halogen. Either can give etching, which may or may not be real. Where DFT's layers of a compound film's own elements, or of Al or Zn, gather into islands, atoms also pass straight between those and the solids, which can speed etching as well as growth, though a step's values are a lone adatom's. Other atoms first have to leave theirs.", "simulation": "Our own mean-field rate equations, with 15 sites a nm² and nothing fitted to measurements, ran from the clean face for up to 100 cycles. Residues can go on building up for thousands, so even a growth that isn't marked as still changing may later fall, or stop. By-products never return, one with a metal, Si or B but no C or H leaves no faster than its vapour pressure in that functional allows (where it isn't also a reactant, and the calculated solids and 100 Pa of O2 can make it up; RPBE's is often many powers of ten above the others', and can give false etching), and the face keeps its structure. In a cycle, residues stay on top and block the face, and a solid that their chemical potentials favour is only noted. The precursor was also run by itself, on the steps that all its cycles on this face share, and once more with its metal's carbides, nitrides, oxides and phosphides free to grow and one atomic layer of the film within reach. Any carbon of its own can also become graphite, with no barrier, in a third such run, and in no other. In those three its own O, and its N except on a nitride, are crowded as its other fragments are. No other solid has a surface of its own, so the model can miss the growth of an oxide that ends a real window. The cycles ended sooner only where they repeated exactly, or were very slow to integrate. Any others are marked as still changing if their deposit varied by over 5% plus 0.005 atoms a nm² in the last 30, unless they swing. A swing's mean can depend on the time steps. Bare foreign adatoms that are under 1e-20 a site name no solid, unless the face also holds islands of them, or bare carbon chains.", "crowding": "A fragment's binding weakens as in DFT's layers of it, or of one with the same two or more atoms other than H, and steeply beyond the densest, which a small cell can make too sharp for a large ligand. Any other, and NH3, is raised by the layer's spreading pressure times its van der Waals footprint, and if it's volatile by at most its binding. Any attraction in DFT's layers is left out, unless single atoms gather into islands. A gas with a calculated vapour pressure counts as volatile above 1e-4 Pa, a sharp switch that can itself start or stop the growth. Only this cycle's own layers lend their curves, so another cycle on this face may crowd the same fragment differently. A molecule that may lie on top of the layer takes almost no room, so one that evaporates slowly can pile up past a layer. A metal complex's saddle is raised as its reactants are, and any other by the mean of its two sides. There are no hydrogen bonds between unlike species, so NH3 and H2O are hindered too much. In 5678 of our rev-vdW-DF2 calculations of a fragment or a saddle in a layer of another, made after this rule was chosen, the mean rise was 0.52 eV, and 0.80 eV by this rule, whose mean error was 0.50 eV (77% of the rises' mean size). 40% of those layers were of O, CO, Cl or F, and 75% on pure metals. A full layer can jam, since a step's products need their whole size in it, which can give a false lack of growth. Growth can be very sensitive to those sizes: making one residue 7% smaller cut one cycle's a hundredfold, and giving fragments that differ only in H their own sizes, in place of one, moved some onsets by over 200 K, in several functionals alike. The model also assumes that H crowds only H, that bare metal atoms crowd only each other, that a co-reactant's own O, N, halogen, Si, B, Al or Zn species crowd only each other (but for O beside a halide or oxide precursor), and that all the rest crowd each other. In DFT's layers those groups do crowd each other. The assumption stands in for a real layer's defects and for reactions on top of it, so the groups' amounts can add up to more than a real face holds. One further run has a single group. Where a layer was calculated in two cells, and its lone fragment binds more strongly in the wider one than in the narrower, that gain is left out, as is any smaller repulsion."}, "checks_against_measurements": ["This model missed our pass mark against published processes (70% of each outcome right, and temperatures within 50 K, better than guessing their median and 75% in order). So did an earlier version, whose cases guided its changes. It ran at its own doses, on flat faces, and is fitted to no case, but wasn't built blind to any. Growth counted, self-limited or not, at any temperature that the paper tried, unless one foreign solid stayed favoured. The figures are rev-vdW-DF2's. Its new cases are too few for a pass. Of 6 processes that grew the metal, it grew it in 3, but all of those are just old cases with one more dose. In 6 that grew an oxide or a nitride, it grew no metal, but nothing else either. For 7 precursors, its temperatures of decomposition were a mean 219 K from the published ones (42% of the absolute temperature; +162 K with its sign), or 120 K (23%; +40 K) if their carbon can become graphite, against 85 K for guessing their median. Many of the published ones are only upper bounds, and one is disputed. On the old cases, which are no test of the changes, it grew the metal in 19 of the 24 that did (RPBE in 4, and rev-vdW-DF2 in 2 if every adsorbate crowds every other), and wrongly in 3 of the 11 that didn't. It was off by 78 K (16%; +58 K) in 18 lowest reported temperatures of growth, against 47 K for guessing, and by 267 K (50%; +255 K) in 8 of decomposition, or 126 K (24%; +37 K) with graphite, against 86 K. Temperatures outside 50 to 650 °C count as those ends, and without graphite 9 of the 15 precursors didn't decompose below 650 °C. Most of the processes that grew the metal burn the ligands of Ru, Rh or Ir, and none confirms the model's growth from a chloride, or of a silicide or an aluminide.", "Against the tabulated enthalpies of 26 whole reactions of 12 precursors (halides, carbonyls and RuO₄), for each molecule of precursor, the mean absolute error was 1.57 eV (47% of the mean size) in rev-vdW-DF2, 1.59 (47%) in r²SCAN+rVV10, 1.94 (57%) in optB88-vdW and 1.76 (52%) in RPBE. Every one was too far uphill in every method, so the methods' spread doesn't show this error. VASP repeated three of them in all but RPBE, and was a further 0.05 to 0.36 eV uphill (2% to 13% of the error). In rev-vdW-DF2, 93 differences between them of over 0.3 eV (5.1 on average) were 15% off, and 95% had the right sign. So rev-vdW-DF2 missed our pass mark (0.5 eV and 15%). For 3 that burn two precursors' ligands, the mean absolute error was 5.53 eV (8.9% of the mean size) in rev-vdW-DF2, 4.46 (7.1%) in r²SCAN+rVV10, 5.67 (9.1%) in optB88-vdW and 4.88 (7.8%) in RPBE. So rev-vdW-DF2 missed our pass mark (the same).", "Against 15 barriers of small molecules on Ru, Rh, Ir and NiAl, derived from measurements (three are those of functionals that match molecular beams, one of them RPBE), the mean absolute error was 0.41 eV (46% of the mean size) in rev-vdW-DF2, 0.50 (55%) in r²SCAN+rVV10, 0.35 (39%) in optB88-vdW and 0.16 (18%) in RPBE. On average rev-vdW-DF2 put the 7 from the gas 0.56 eV (77%) too low, the 5 splittings on the surface 0.29 eV (31%) too low and the 3 recombinations 0.28 eV (22%) too high. In rev-vdW-DF2, 29 differences between them of over 0.2 eV (0.87 on average) were 58% off, and 86% had the right sign. So rev-vdW-DF2 missed our pass mark (0.2 eV and 25%, with differences under 50% off and 85% right in sign). RPBE met it. Trends between faces are barely tested. No measured case had a halogen, a precursor or a large ligand, or was on Mo or a silicide.", "Against 9 binding energies of H, O and small molecules on Ru, Rh and Ir, derived from measurements, the mean absolute error was 0.33 eV (29% of the mean size) in rev-vdW-DF2, 0.49 (43%) in r²SCAN+rVV10, 0.33 (29%) in optB88-vdW and 0.29 (25%) in RPBE. In rev-vdW-DF2, all of them were too strong. RPBE's error is mostly that of NH₃ and two alkanes, which it binds too weakly or not at all. In rev-vdW-DF2, 7 differences between them of over 0.2 eV (0.61 on average) were 25% off, and 100% had the right sign. So rev-vdW-DF2 missed our pass mark (0.2 eV and 25%, with differences under 50% off and 85% right in sign). Trends between faces are barely tested. No measured case had a halogen, a precursor or a large ligand, or was on Mo or a compound."], "this_network": {"fragments": 98, "steps": {"with a saddle": 134, "with no saddle on their lowest proposed path": 3, "with an estimated top": 4}, "layers": 12}, "how_steps_are_given": "Each functional's list is the reaction energy and the barrier (electronic, in eV), and log10 of the rate constant per second at 200, 300 and 400 °C. All are for the bare face, and count from reactants that lie apart, so crowding changes them. A rate is the constant times each reactant's coverage, and a landing's is for one site at its dose's pressure. The bonds and the prefactor are rev-vdW-DF2's, and the prefactor goes with the electronic barrier at 300 °C. The lists of fastest steps rank only scissions, chosen transfers and desorption, and not additions or most other reverse steps, which may be faster.", "cycle": {"simulation": "rev-vdW-DF2's at 400 °C", "outcome": "no growth of Ru, with solid C favoured", "route": "A closed route for one unit of film, which doesn't run at any useful rate. It's pieced together from the commonest steps in any of that simulation's cycles, with a preference for taking up a co-reactant and for ordinary by-products.", "net": {"reaction": "Ru(CH2CHCH2)2(cod)(g) + 3 CH3CH2OH(g) → Ru(s) + 14/3 CH3CHCH2(g) + 3 CH3CHO(g)", "electronic energy, and free energy at 200, 300 and 400 °C with each gas at 1 bar, in eV": {"rev-vdW-DF2": [1.26, -2.97, -3.75, -4.52], "r²SCAN+rVV10": [1.63, -2.6, -3.38, -4.16], "optB88-vdW": [1.1, -3.14, -3.92, -4.69], "RPBE": [-0.63, -4.86, -5.64, -6.42]}, "agreement": "The functionals agree on the sign at 300 °C, where they differ by up to 2.26 eV, or 54% of its mean size.", "by_other_methods": {"about": "Enthalpy at 298 K, partly from measurement. The gases and the solid's free atoms are in each method, in Gaussians, with rev-vdW-DF2's vibrations. The atoms condense by their elements' measured enthalpies of sublimation (CRC Handbook, 2000), and a compound forms from its elements in rev-vdW-DF2. It has no spin–orbit coupling, whose lowering of a heavy atom would put deposition further downhill. No rate or simulation uses it. Against the tabulated enthalpies of 12 reductions of gaseous halides and oxides by H₂, the mean absolute error was 0.46 eV (20% of the mean size) in ωB97M-V, 0.55 (23%) in ωB97M(2) and 0.35 (15%) in CCSD(T). So ωB97M-V missed our pass mark (0.5 eV and 15%). On the 26 reactions by which the slabs' methods were checked, the mean absolute error was 0.72 eV (21% of the mean size) in ωB97M-V, 0.85 (25%) in ωB97M(2) and 0.32 (9.4%) in CCSD(T). On the 3 that burn ligands, the mean absolute error was 1.68 eV (2.7% of the mean size) in ωB97M-V, 1.68 (2.7%) in ωB97M(2) and 0.32 (2.1%) in CCSD(T) (on the 1 that gave a value). No scored case had Rh or Ir.", "enthalpy_at_25_°C_eV": {"CCSD(T)": 1.0, "ωB97M-V": 0.37, "ωB97M(2)": 1.35}}}, "doses": [{"dose": "Ru(CH2CHCH2)2(cod)", "sum": "Ru(CH2CHCH2)2(cod)(g) + 3 CCHCHC* → Ru(s) + 14/3 CH3CHCH2(g) + 6 C2*", "steps": [{"step": "Ru(CH2CHCH2)2(cod)(g) → Ru(CH2CHCH2)2(cod)*", "rev-vdW-DF2": [-1.47, 0.0, 3.7, 3.6, 3.6], "r²SCAN+rVV10": [-1.88, 0.0, 3.7, 3.6, 3.6], "optB88-vdW": [-1.45, 0.0, 3.7, 3.6, 3.6], "RPBE": [0.48, 0.48, -5.5, -4.6, -4.0]}, {"step": "Ru(CH2CHCH2)2(cod)* → Ru(CH2CHCH2)(cod)* + CH2CHCH2*", "note": "Its top isn't a converged saddle, but is held where a learned potential's was.", "rev-vdW-DF2": [-2.39, 0.43, 9.5, 10.2, 10.7], "r²SCAN+rVV10": [-2.73, 0.46, 9.3, 10.0, 10.5], "optB88-vdW": [-2.0, 0.44, 9.5, 10.2, 10.7], "RPBE": [-1.31, 0.44, 9.5, 10.2, 10.7], "log10_prefactor": 14.0}, {"step": "Ru(CH2CHCH2)(cod)* → Ru(cod)* + CH2CHCH2*", "rev-vdW-DF2": [-0.22, 0.23, 11.2, 11.7, 12.0], "r²SCAN+rVV10": [-0.25, 0.27, 10.8, 11.3, 11.7], "optB88-vdW": [-0.23, 0.16, 12.0, 12.3, 12.5], "RPBE": [-0.41, 0.08, 12.8, 13.0, 13.1], "bonds_at_the_saddle": "Ru–C 3.07 Å", "log10_prefactor": 13.7}, {"step": "Ru(cod)* → Ru(cyclo[CCH2CH2CHCHCH2CH2CH])* + H*", "rev-vdW-DF2": [-0.49, 0.21, 11.7, 11.9, 12.0], "r²SCAN+rVV10": [-0.56, 0.21, 11.7, 11.9, 12.0], "optB88-vdW": [-0.36, 0.32, 10.6, 11.0, 11.2], "RPBE": [-0.09, 0.35, 10.3, 10.7, 11.0], "bonds_at_the_saddle": "C–H 1.53 Å", "log10_prefactor": 13.7}, {"step": "Ru(cyclo[CCH2CH2CHCHCH2CH2CH])* → Ru* + cyclo[CCH2CH2CHCHCH2CH2CH]*", "note": "Its top isn't a converged saddle, but is held where a learned potential's was.", "rev-vdW-DF2": [-0.08, 1.02, 2.7, 4.5, 5.8], "r²SCAN+rVV10": [-0.18, 1.01, 2.8, 4.5, 5.8], "optB88-vdW": [0.08, 1.02, 2.7, 4.5, 5.8], "RPBE": [0.38, 1.38, -1.1, 1.3, 3.1], "log10_prefactor": 13.4}, {"step": "cyclo[CCH2CH2CHCHCH2CH2CH]* → cyclo[CCCH2CH2CHCHCH2CH2]* + H*", "rev-vdW-DF2": [-0.56, 0.07, 13.0, 13.1, 13.1], "r²SCAN+rVV10": [-0.59, 0.08, 13.0, 13.1, 13.1], "optB88-vdW": [-0.55, 0.08, 13.0, 13.1, 13.1], "RPBE": [-0.55, 0.06, 13.0, 13.1, 13.1], "bonds_at_the_saddle": "C–H 1.49 Å", "log10_prefactor": 13.7}, {"step": "cyclo[CCCH2CH2CHCHCH2CH2]* → cyclo[CCCH2CH2CHCHCH2CH]* + H*", "rev-vdW-DF2": [-0.34, 0.29, 11.2, 11.5, 11.8], "r²SCAN+rVV10": [-0.36, 0.3, 11.1, 11.4, 11.7], "optB88-vdW": [-0.2, 0.44, 9.6, 10.2, 10.7], "RPBE": [-0.14, 0.49, 9.1, 9.8, 10.3], "bonds_at_the_saddle": "C–H 1.57 Å", "log10_prefactor": 14.1}, {"step": "cyclo[CCCH2CH2CHCHCH2CH]* → cyclo[CCCH2CH2CCHCH2CH]* + H*", "rev-vdW-DF2": [-0.15, 0.31, 11.0, 11.4, 11.7], "r²SCAN+rVV10": [-0.15, 0.32, 10.8, 11.3, 11.6], "optB88-vdW": [-0.11, 0.34, 10.6, 11.1, 11.4], "RPBE": [-0.08, 0.37, 10.3, 10.9, 11.2], "bonds_at_the_saddle": "C–H 1.64 Å", "log10_prefactor": 14.1}, {"step": "cyclo[CCCH2CH2CCHCH2CH]* → cyclo[CCCH2CH2CCCH2CH]* + H*", "rev-vdW-DF2": [-0.38, 0.26, 11.3, 11.7, 11.9], "r²SCAN+rVV10": [-0.47, 0.22, 11.8, 12.1, 12.3], "optB88-vdW": [-0.32, 0.32, 10.7, 11.2, 11.5], "RPBE": [-0.32, 0.32, 10.8, 11.2, 11.5], "bonds_at_the_saddle": "C–H 1.50 Å", "log10_prefactor": 14.0}, {"step": "cyclo[CCCH2CH2CCCH2CH]* → CCH2CH2CCCH2CHC*", "rev-vdW-DF2": [-0.95, 0.44, 8.4, 9.2, 9.7], "r²SCAN+rVV10": [-1.05, 0.43, 8.5, 9.3, 9.8], "optB88-vdW": [-0.97, 0.46, 8.2, 9.0, 9.6], "RPBE": [-1.09, 0.41, 8.7, 9.4, 9.9], "bonds_at_the_saddle": "C–C 1.92 Å", "log10_prefactor": 13.0}, {"step": "CCH2CH2CCCH2CHC* → CCH2CH2CCCHCHC* + H*", "rev-vdW-DF2": [-0.16, 0.68, 7.8, 8.8, 9.5], "r²SCAN+rVV10": [-0.22, 0.69, 7.8, 8.8, 9.5], "optB88-vdW": [-0.06, 0.84, 6.2, 7.4, 8.4], "RPBE": [-0.02, 0.82, 6.4, 7.6, 8.5], "bonds_at_the_saddle": "C–H 1.55 Å", "log10_prefactor": 14.8}, {"step": "CCH2CH2CCCHCHC* → CCHCH2CCCHCHC* + H*", "rev-vdW-DF2": [-0.14, 0.5, 8.7, 9.5, 10.0], "r²SCAN+rVV10": [-0.2, 0.46, 9.1, 9.8, 10.3], "optB88-vdW": [-0.07, 0.58, 7.8, 8.8, 9.4], "RPBE": [0.02, 0.67, 6.9, 8.0, 8.7], "bonds_at_the_saddle": "C–H 1.56 Å", "log10_prefactor": 13.9}, {"step": "CCHCH2CCCHCHC* → CCH2CHC* + CCHCHC*", "rev-vdW-DF2": [-0.5, 0.86, 4.6, 6.2, 7.2], "r²SCAN+rVV10": [-0.59, 0.9, 4.2, 5.8, 6.9], "optB88-vdW": [-0.45, 0.92, 4.1, 5.7, 6.8], "RPBE": [-0.54, 0.88, 4.4, 6.0, 7.0], "bonds_at_the_saddle": "C–C 1.90 Å", "log10_prefactor": 13.7}, {"step": "CCH2CHC* → CCHCHC* + H*", "rev-vdW-DF2": [-0.41, 0.36, 10.3, 10.8, 11.1], "r²SCAN+rVV10": [-0.47, 0.34, 10.6, 11.0, 11.3], "optB88-vdW": [-0.33, 0.46, 9.3, 9.9, 10.4], "RPBE": [-0.29, 0.48, 9.1, 9.8, 10.3], "bonds_at_the_saddle": "C–H 1.50 Å", "log10_prefactor": 14.0}, {"step": "CCHCHC* → CHCHC* + C*", "times": "5", "rev-vdW-DF2": [0.28, 1.3, -0.4, 1.9, 3.6], "r²SCAN+rVV10": [0.14, 1.3, -0.4, 2.0, 3.6], "optB88-vdW": [0.3, 1.33, -0.7, 1.7, 3.4], "RPBE": [0.34, 1.35, -1.0, 1.5, 3.2], "bonds_at_the_saddle": "C–C 2.00 Å", "log10_prefactor": 13.4}, {"step": "CHCHC* → CCHC* + H*", "times": "7/3", "rev-vdW-DF2": [0.09, 0.65, 7.6, 8.6, 9.3], "r²SCAN+rVV10": [0.06, 0.66, 7.5, 8.5, 9.2], "optB88-vdW": [0.17, 0.73, 6.7, 7.9, 8.7], "RPBE": [0.14, 0.7, 7.0, 8.1, 8.9], "bonds_at_the_saddle": "C–H 1.67 Å", "log10_prefactor": 14.3}, {"step": "CCHC* → CHC* + C*", "times": "7/3", "rev-vdW-DF2": [-0.33, 0.91, 4.3, 5.9, 7.1], "r²SCAN+rVV10": [-0.47, 0.86, 4.7, 6.3, 7.4], "optB88-vdW": [-0.3, 0.95, 3.9, 5.6, 6.8], "RPBE": [-0.27, 0.96, 3.7, 5.5, 6.7], "bonds_at_the_saddle": "C–C 1.90 Å", "log10_prefactor": 13.9}, {"step": "Ru* → Ru(s)", "reaction_energy_eV": {"rev-vdW-DF2": -1.34, "r²SCAN+rVV10": -1.37, "optB88-vdW": -1.26, "RPBE": -1.24}}, {"step": "CHCHC* + H* → CH2CHC*", "times": "8/3", "rev-vdW-DF2": [0.23, 0.56, 7.1, 8.2, 8.9], "r²SCAN+rVV10": [0.26, 0.59, 6.8, 7.9, 8.7], "optB88-vdW": [0.18, 0.56, 7.1, 8.2, 8.9], "RPBE": [0.17, 0.55, 7.2, 8.3, 9.0], "bonds_at_the_saddle": "C–H 1.59 Å", "log10_prefactor": 13.1}, {"step": "CH2CHC* + H* → CH2CHCH*", "times": "8/3", "rev-vdW-DF2": [0.35, 0.59, 6.9, 8.0, 8.8], "r²SCAN+rVV10": [0.4, 0.63, 6.4, 7.6, 8.5], "optB88-vdW": [0.33, 0.59, 6.9, 8.0, 8.8], "RPBE": [0.34, 0.58, 7.0, 8.1, 8.9], "bonds_at_the_saddle": "C–H 1.57 Å", "log10_prefactor": 13.2}, {"step": "CH2CHCH* + H* → CH2CHCH2*", "times": "8/3", "rev-vdW-DF2": [0.32, 0.63, 6.4, 7.6, 8.5], "r²SCAN+rVV10": [0.4, 0.67, 6.0, 7.3, 8.2], "optB88-vdW": [0.25, 0.62, 6.5, 7.7, 8.5], "RPBE": [0.26, 0.62, 6.5, 7.7, 8.6], "bonds_at_the_saddle": "C–H 1.56 Å", "log10_prefactor": 13.2}, {"step": "CH2CHCH2* + H* → CH3CHCH2*", "times": "14/3", "rev-vdW-DF2": [0.39, 0.74, 4.8, 6.4, 7.5], "r²SCAN+rVV10": [0.47, 0.84, 3.8, 5.6, 6.8], "optB88-vdW": [0.25, 0.65, 5.8, 7.2, 8.2], "RPBE": [0.1, 0.56, 6.8, 8.0, 8.8], "bonds_at_the_saddle": "C–H 1.45 Å", "log10_prefactor": 12.9}, {"step": "CH3CHCH2* → CH3CHCH2(g)", "times": "14/3", "rev-vdW-DF2": [1.45, 1.45, 2.0, 4.7, 6.6], "r²SCAN+rVV10": [1.74, 1.74, -1.1, 2.2, 4.4], "optB88-vdW": [1.32, 1.32, 3.5, 5.9, 7.6], "RPBE": [0.36, 0.36, 13.0, 13.1, 13.1], "log10_prefactor": 17.5}, {"step": "CHC* → C2* + H*", "times": "6", "rev-vdW-DF2": [0.48, 1.31, 0.7, 2.9, 4.5], "r²SCAN+rVV10": [0.42, 1.31, 0.7, 2.9, 4.5], "optB88-vdW": [0.52, 1.35, 0.3, 2.6, 4.2], "RPBE": [0.55, 1.37, 0.0, 2.4, 4.0], "bonds_at_the_saddle": "C–H 1.60 Å", "log10_prefactor": 14.4}, {"step": "C* + H* → CH*", "times": "11/3", "rev-vdW-DF2": [-0.05, 0.79, 4.9, 6.4, 7.5], "r²SCAN+rVV10": [0.04, 0.86, 4.2, 5.8, 7.0], "optB88-vdW": [-0.11, 0.79, 5.0, 6.4, 7.5], "RPBE": [-0.12, 0.78, 5.1, 6.6, 7.6], "bonds_at_the_saddle": "C–H 1.62 Å", "log10_prefactor": 13.4}, {"step": "CH* + C* → CHC*", "times": "11/3", "rev-vdW-DF2": [0.3, 1.35, -1.4, 1.1, 2.9], "r²SCAN+rVV10": [0.41, 1.48, -2.8, 0.0, 1.9], "optB88-vdW": [0.32, 1.36, -1.5, 1.1, 2.8], "RPBE": [0.26, 1.31, -0.9, 1.5, 3.2], "bonds_at_the_saddle": "C–C 2.12 Å", "log10_prefactor": 13.0}]}, {"dose": "CH3CH2OH", "sum": "3 CH3CH2OH(g) + 6 C2* → 3 CH3CHO(g) + 3 CCHCHC*", "steps": [{"step": "CH3CH2OH(g) → CH3CH2OH*", "times": "3", "rev-vdW-DF2": [-0.83, 0.0, 5.1, 5.0, 5.0], "r²SCAN+rVV10": [-1.02, 0.0, 5.1, 5.0, 5.0], "optB88-vdW": [-0.88, 0.0, 5.1, 5.0, 5.0], "RPBE": [-0.03, 0.0, 1.5, 1.7, 1.8]}, {"step": "CH3CH2OH* → CH3CH2O* + H*", "times": "3", "rev-vdW-DF2": [-0.75, 0.72, 7.4, 8.4, 9.0], "r²SCAN+rVV10": [-0.83, 0.77, 6.9, 7.9, 8.6], "optB88-vdW": [-0.7, 0.77, 6.9, 7.9, 8.6], "RPBE": [-0.54, 0.85, 6.0, 7.1, 8.0], "bonds_at_the_saddle": "O–H 1.43 Å", "log10_prefactor": 14.7}, {"step": "CH3CH2O* → CH3CHO* + H*", "times": "3", "rev-vdW-DF2": [0.01, 0.74, 6.4, 7.6, 8.3], "r²SCAN+rVV10": [-0.02, 0.75, 6.2, 7.4, 8.2], "optB88-vdW": [0.1, 0.82, 5.5, 6.8, 7.7], "RPBE": [0.2, 0.87, 5.0, 6.4, 7.3], "bonds_at_the_saddle": "C–H 1.56 Å", "log10_prefactor": 14.0}, {"step": "CH3CHO* → CH3CHO(g)", "times": "3", "rev-vdW-DF2": [1.22, 1.22, 5.4, 7.5, 9.0], "r²SCAN+rVV10": [1.44, 1.44, 3.1, 5.6, 7.4], "optB88-vdW": [1.21, 1.21, 5.5, 7.6, 9.1], "RPBE": [0.2, 0.2, 13.0, 13.1, 13.1], "log10_prefactor": 18.3}, {"step": "C2* + H* → CHC*", "times": "6", "rev-vdW-DF2": [-0.48, 0.82, 4.7, 6.3, 7.4], "r²SCAN+rVV10": [-0.42, 0.89, 4.1, 5.7, 6.9], "optB88-vdW": [-0.52, 0.83, 4.7, 6.3, 7.3], "RPBE": [-0.55, 0.82, 4.8, 6.3, 7.4], "bonds_at_the_saddle": "C–H 1.60 Å", "log10_prefactor": 13.5}, {"step": "CHC* → CH* + C*", "times": "3", "rev-vdW-DF2": [-0.3, 1.04, 2.1, 3.9, 5.3], "r²SCAN+rVV10": [-0.41, 1.07, 1.8, 3.7, 5.1], "optB88-vdW": [-0.32, 1.03, 2.2, 4.0, 5.4], "RPBE": [-0.26, 1.05, 2.0, 3.9, 5.2], "bonds_at_the_saddle": "C–C 2.12 Å", "log10_prefactor": 13.1}, {"step": "CH* → C* + H*", "times": "3", "rev-vdW-DF2": [0.05, 0.84, 5.2, 6.6, 7.6], "r²SCAN+rVV10": [-0.04, 0.82, 5.4, 6.8, 7.8], "optB88-vdW": [0.11, 0.9, 4.6, 6.1, 7.2], "RPBE": [0.12, 0.9, 4.7, 6.2, 7.2], "bonds_at_the_saddle": "C–H 1.62 Å", "log10_prefactor": 14.1}, {"step": "CHC* + C* → CCHC*", "times": "3", "rev-vdW-DF2": [0.33, 1.23, 0.0, 2.3, 3.9], "r²SCAN+rVV10": [0.47, 1.34, -1.1, 1.4, 3.1], "optB88-vdW": [0.3, 1.25, -0.1, 2.2, 3.8], "RPBE": [0.27, 1.23, 0.1, 2.3, 3.9], "bonds_at_the_saddle": "C–C 1.90 Å", "log10_prefactor": 13.1}, {"step": "CCHC* + H* → CHCHC*", "times": "3", "rev-vdW-DF2": [-0.09, 0.56, 7.3, 8.3, 9.1], "r²SCAN+rVV10": [-0.06, 0.6, 6.9, 8.0, 8.8], "optB88-vdW": [-0.17, 0.56, 7.3, 8.4, 9.1], "RPBE": [-0.14, 0.56, 7.3, 8.4, 9.1], "bonds_at_the_saddle": "C–H 1.67 Å", "log10_prefactor": 13.3}, {"step": "CHCHC* + C* → CCHCHC*", "times": "3", "rev-vdW-DF2": [-0.28, 1.02, 2.0, 3.9, 5.3], "r²SCAN+rVV10": [-0.14, 1.16, 0.5, 2.7, 4.2], "optB88-vdW": [-0.3, 1.04, 1.8, 3.8, 5.1], "RPBE": [-0.34, 1.01, 2.1, 4.0, 5.4], "bonds_at_the_saddle": "C–C 2.00 Å", "log10_prefactor": 12.9}]}]}, "competing_reactions": {"fastest_steps_of_each_reactant_and_ligand": {"Ru(CH2CHCH2)2(cod)*": [{"step": "Ru(CH2CHCH2)2(cod)* → Ru(CH2CHCH2)(CH2CCH2)(cod)* + H*", "rev-vdW-DF2": [-2.12, 0.35, 11.9, 12.1, 12.3], "r²SCAN+rVV10": [-2.43, 0.32, 12.2, 12.4, 12.5], "optB88-vdW": [-1.65, 0.52, 10.1, 10.6, 11.0], "RPBE": [-0.76, 1.12, 3.8, 5.4, 6.5], "bonds_at_the_saddle": "C–H 1.38 Å", "log10_prefactor": 15.2}, {"step": "Ru(CH2CHCH2)2(cod)* → Ru(CH2CHCH2)(CH2CHCH)(cod)* + H*", "rev-vdW-DF2": [-2.58, 0.21, 11.8, 12.0, 12.2], "r²SCAN+rVV10": [-2.92, 0.23, 11.6, 11.8, 12.0], "optB88-vdW": [-2.2, 0.25, 11.3, 11.6, 11.8], "RPBE": [-1.27, 0.24, 11.5, 11.7, 11.9], "bonds_at_the_saddle": "C–H 1.54 Å", "log10_prefactor": 13.8}, {"step": "Ru(CH2CHCH2)2(cod)* → Ru(CH2CHCH2)(cod)* + CH2CHCH2*", "values": "as above"}, {"step": "Ru(CH2CHCH2)2(cod)* → Ru(CH2CHCH2)2(cod)(g)", "rev-vdW-DF2": [1.47, 1.47, 1.4, 4.2, 6.1], "r²SCAN+rVV10": [1.88, 1.88, -3.0, 0.6, 3.0], "optB88-vdW": [1.45, 1.45, 1.6, 4.3, 6.2], "RPBE": [-0.48, 0.0, 13.0, 13.1, 13.1], "log10_prefactor": 17.1}], "CH3CH2OH*": [{"step": "CH3CH2OH* → CH3CH2OH(g)", "rev-vdW-DF2": [0.83, 0.83, 8.0, 9.4, 10.3], "r²SCAN+rVV10": [1.02, 1.02, 6.0, 7.8, 9.0], "optB88-vdW": [0.88, 0.88, 7.5, 9.0, 10.0], "RPBE": [0.03, 0.03, 13.0, 13.1, 13.1], "log10_prefactor": 16.7}, {"step": "CH3CH2OH* → CH3CH2O* + H*", "values": "as above"}, {"step": "CH3CH2OH* → CH2CH2OH* + H*", "rev-vdW-DF2": [-0.26, 0.59, 7.1, 7.9, 8.5], "r²SCAN+rVV10": [-0.38, 0.56, 7.4, 8.2, 8.7], "optB88-vdW": [-0.11, 0.7, 5.9, 6.9, 7.7], "RPBE": [0.13, 0.87, 4.1, 5.5, 6.4], "bonds_at_the_saddle": "C–H 1.52 Å", "log10_prefactor": 13.1}], "CH2CHCH2*": [{"step": "CH2CHCH2* → CH2CHCH* + H*", "rev-vdW-DF2": [-0.32, 0.31, 10.7, 11.1, 11.4], "r²SCAN+rVV10": [-0.4, 0.27, 11.1, 11.4, 11.7], "optB88-vdW": [-0.25, 0.38, 10.0, 10.5, 10.9], "RPBE": [-0.26, 0.36, 10.2, 10.7, 11.0], "bonds_at_the_saddle": "C–H 1.56 Å", "log10_prefactor": 13.8}, {"step": "CH2CHCH2* → CH2CCH2* + H*", "rev-vdW-DF2": [-0.11, 0.4, 9.6, 10.3, 10.7], "r²SCAN+rVV10": [-0.1, 0.45, 9.2, 9.9, 10.4], "optB88-vdW": [-0.12, 0.36, 10.1, 10.7, 11.1], "RPBE": [-0.14, 0.32, 10.5, 11.0, 11.3], "bonds_at_the_saddle": "C–H 1.62 Å", "log10_prefactor": 13.8}], "cod*": [{"step": "cod* → cyclo[CCH2CH2CHCHCH2CH2CH]* + H*", "rev-vdW-DF2": [-0.43, 0.15, 12.5, 12.6, 12.7], "r²SCAN+rVV10": [-0.47, 0.15, 12.5, 12.6, 12.7], "optB88-vdW": [-0.38, 0.2, 12.0, 12.2, 12.4], "RPBE": [-0.34, 0.22, 11.8, 12.0, 12.2], "bonds_at_the_saddle": "C–H 1.54 Å", "log10_prefactor": 14.0}, {"step": "cod* → cod(g)", "rev-vdW-DF2": [2.36, 2.36, -7.3, -2.7, 0.5], "r²SCAN+rVV10": [2.85, 2.85, -12.5, -7.0, -3.1], "optB88-vdW": [2.04, 2.04, -3.9, 0.2, 3.0], "RPBE": [0.11, 0.11, 13.0, 13.1, 13.1], "log10_prefactor": 18.1}]}, "the_precursor_alone": {"about": "One dose and purge of the precursor on the clean face at 400 °C, in rev-vdW-DF2's simulation.", "gases_given_off_less_taken_up_per_nm2": {"H2(g)": 9.4, "Ru(CH2CHCH2)2(cod)(g)": -1.2}, "left_on_each_nm2": {"CCHCHC*": 4.4}, "one_of_its_routes": "Ru(CH2CHCH2)2(cod)(g) → Ru(s) + 7/2 CCHCHC* + 15/2 H2(g)", "steps": [{"step": "Ru(CH2CHCH2)2(cod)(g) → Ru(CH2CHCH2)2(cod)*", "values": "as above"}, {"step": "Ru(CH2CHCH2)2(cod)* → Ru(CH2CHCH2)(CH2CCH2)(cod)* + H*", "times": "1/2", "values": "as above"}, {"step": "Ru(CH2CHCH2)2(cod)* → Ru(CH2CHCH2)(CH2CHCH)(cod)* + H*", "times": "1/2", "values": "as above"}, {"step": "Ru(CH2CHCH2)(CH2CCH2)(cod)* → Ru(CH2CHCH2)(cod)* + CH2CCH2*", "times": "1/2", "rev-vdW-DF2": [-0.38, 0.45, 7.4, 8.4, 9.1], "r²SCAN+rVV10": [-0.39, 0.52, 6.7, 7.8, 8.6], "optB88-vdW": [-0.46, 0.32, 8.9, 9.6, 10.1], "RPBE": [-0.69, 0.3, 9.0, 9.7, 10.2], "bonds_at_the_saddle": "Ru–C 3.10 Å", "log10_prefactor": 12.4}, {"step": "Ru(CH2CHCH2)(CH2CHCH)(cod)* → Ru(CH2CHCH2)(cod)* + CH2CHCH*", "times": "1/2", "rev-vdW-DF2": [-0.14, 0.71, 6.0, 7.4, 8.3], "r²SCAN+rVV10": [-0.21, 0.73, 5.7, 7.2, 8.2], "optB88-vdW": [-0.05, 0.67, 6.4, 7.7, 8.6], "RPBE": [-0.31, 0.48, 8.5, 9.4, 10.1], "bonds_at_the_saddle": "Ru–C 2.96 Å", "log10_prefactor": 13.6}, {"step": "Ru(CH2CHCH2)(cod)* → Ru(cod)* + CH2CHCH2*", "values": "as above"}, {"step": "Ru(cod)* → Ru(cyclo[CCH2CH2CHCHCH2CH2CH])* + H*", "values": "as above"}, {"step": "Ru(cyclo[CCH2CH2CHCHCH2CH2CH])* → Ru* + cyclo[CCH2CH2CHCHCH2CH2CH]*", "values": "as above"}, {"step": "cyclo[CCH2CH2CHCHCH2CH2CH]* → cyclo[CCCH2CH2CHCHCH2CH2]* + H*", "values": "as above"}, {"step": "cyclo[CCCH2CH2CHCHCH2CH2]* → cyclo[CCCH2CH2CHCHCH2CH]* + H*", "values": "as above"}, {"step": "cyclo[CCCH2CH2CHCHCH2CH]* → cyclo[CCCH2CH2CCHCH2CH]* + H*", "values": "as above"}, {"step": "cyclo[CCCH2CH2CCHCH2CH]* → cyclo[CCCH2CH2CCCH2CH]* + H*", "values": "as above"}, {"step": "cyclo[CCCH2CH2CCCH2CH]* → CCH2CH2CCCH2CHC*", "values": "as above"}, {"step": "CCH2CH2CCCH2CHC* → CCH2CH2CCCHCHC* + H*", "values": "as above"}, {"step": "CCH2CH2CCCHCHC* → CCHCH2CCCHCHC* + H*", "values": "as above"}, {"step": "CCHCH2CCCHCHC* → CCH2CHC* + CCHCHC*", "values": "as above"}, {"step": "CCH2CHC* → CCHCHC* + H*", "values": "as above"}, {"step": "CH2CHCH2* → CH2CHCH* + H*", "values": "as above"}, {"step": "CH2CCH2* → CH2CCH* + H*", "times": "1/2", "rev-vdW-DF2": [-0.5, 0.41, 9.6, 10.2, 10.7], "r²SCAN+rVV10": [-0.56, 0.44, 9.4, 10.0, 10.5], "optB88-vdW": [-0.38, 0.46, 9.1, 9.8, 10.3], "RPBE": [-0.44, 0.44, 9.3, 10.0, 10.4], "bonds_at_the_saddle": "C–H 1.62 Å", "log10_prefactor": 13.8}, {"step": "CH2CHCH* → CH2CHC* + H*", "times": "3/2", "rev-vdW-DF2": [-0.35, 0.23, 11.4, 11.7, 11.9], "r²SCAN+rVV10": [-0.4, 0.23, 11.4, 11.7, 12.0], "optB88-vdW": [-0.33, 0.25, 11.2, 11.5, 11.8], "RPBE": [-0.34, 0.23, 11.4, 11.7, 11.9], "bonds_at_the_saddle": "C–H 1.57 Å", "log10_prefactor": 13.8}, {"step": "CH2CCH* → CH2C* + CH*", "times": "1/2", "rev-vdW-DF2": [-0.5, 0.78, 4.8, 6.2, 7.2], "r²SCAN+rVV10": [-0.6, 0.8, 4.5, 6.0, 7.0], "optB88-vdW": [-0.54, 0.76, 5.0, 6.4, 7.4], "RPBE": [-0.48, 0.77, 4.9, 6.3, 7.3], "bonds_at_the_saddle": "C–C 2.04 Å", "log10_prefactor": 13.1}, {"step": "CH2CHC* → CHCHC* + H*", "times": "3/2", "rev-vdW-DF2": [-0.23, 0.33, 10.7, 11.1, 11.4], "r²SCAN+rVV10": [-0.26, 0.33, 10.7, 11.1, 11.4], "optB88-vdW": [-0.18, 0.38, 10.1, 10.7, 11.0], "RPBE": [-0.17, 0.38, 10.1, 10.7, 11.1], "bonds_at_the_saddle": "C–H 1.59 Å", "log10_prefactor": 14.0}, {"step": "CH2C* → CHC* + H*", "times": "1/2", "rev-vdW-DF2": [-0.1, 0.81, 6.2, 7.5, 8.4], "r²SCAN+rVV10": [-0.18, 0.77, 6.6, 7.8, 8.7], "optB88-vdW": [0.03, 0.94, 4.8, 6.3, 7.4], "RPBE": [0.05, 0.93, 4.9, 6.4, 7.4], "bonds_at_the_saddle": "C–H 1.48 Å", "log10_prefactor": 14.6}, {"step": "CHC* → CH* + C*", "times": "1/2", "values": "as above"}, {"step": "CH* → C* + H*", "values": "as above"}, {"step": "CHCHC* + C* → CCHCHC*", "times": "3/2", "values": "as above"}, {"step": "2 H* → H2*, with no saddle by assumption", "times": "15/2", "note": "Many starts of H2* fell apart as they relaxed on the learned potential PET-MAD, so the simulation lets it split and rejoin with no saddle, beside any path that has one. DFT didn't test that.", "reaction_energy_eV": {"rev-vdW-DF2": 0.71, "r²SCAN+rVV10": 0.77, "optB88-vdW": 0.67, "RPBE": 0.66}}, {"step": "H2* → H2(g)", "times": "15/2", "rev-vdW-DF2": [0.52, 0.52, 9.1, 9.9, 10.5], "r²SCAN+rVV10": [0.69, 0.69, 7.3, 8.5, 9.3], "optB88-vdW": [0.44, 0.44, 9.9, 10.6, 11.1], "RPBE": [0.28, 0.28, 11.6, 12.0, 12.3], "log10_prefactor": 14.5}, {"step": "Ru* → Ru(s)", "values": "as above"}]}, "by_thermodynamics": {"about": "Each reactant's most favourable overall reaction by itself or with the film, whatever its rate, among the calculated solids and this network's gases, by rev-vdW-DF2's free energy at 300 °C.", "Ru(CH2CHCH2)2(cod)": {"reaction": "Ru(CH2CHCH2)2(cod)(g) → Ru(s) + 17/2 C(s) + 11/2 CH4(g)", "electronic energy, and free energy at 200, 300 and 400 °C with each gas at 1 bar, in eV": {"rev-vdW-DF2": [-6.22, -9.61, -10.24, -10.86], "r²SCAN+rVV10": [-6.38, -9.77, -10.4, -11.01], "optB88-vdW": [-6.31, -9.7, -10.33, -10.94], "RPBE": [-6.24, -9.63, -10.26, -10.87]}, "agreement": "The functionals agree on the sign at 300 °C, where they differ by up to 0.16 eV, or 2% of its mean size."}, "CH3CH2OH": {"reaction": "CH3CH2OH(g) → 1/2 CO2(g) + 3/2 CH4(g)", "electronic energy, and free energy at 200, 300 and 400 °C with each gas at 1 bar, in eV": {"rev-vdW-DF2": [-0.68, -1.36, -1.48, -1.6], "r²SCAN+rVV10": [-0.68, -1.36, -1.48, -1.6], "optB88-vdW": [-0.71, -1.4, -1.52, -1.63], "RPBE": [-0.92, -1.61, -1.72, -1.84]}, "agreement": "The functionals agree on the sign at 300 °C, where they differ by up to 0.24 eV, or 15% of its mean size."}}, "decomposition_in_the_gas": {"method": "Single points in Gaussian bases in our DFT code, on PBE0-D3(BJ) structures, for the single steps that a search with the learned potential OrbMol-v2 found likeliest. Saddles have transition-state theory's rates, and bonds that break without one a ceiling, from rejoining at every collision. The rates are for 10 Pa of the vapour in 100 Pa of N2, and are forward ones alone, so less is lost where the products rejoin. Surfaces, chains and routes of several steps aren't counted, and can be far faster. Against 5 measured rates of silanes' and aluminium alkyls' eliminations at high pressure, the rates were off by a mean factor of 18.1 in ωB97M-V, 19.8 in PBE0-D3(BJ) and 86.0 in r²SCAN-D4. As free-energy barriers, in ωB97M-V, 8 differences between them of over 0.2 eV (0.68 on average) were 29% off, and 100% had the right sign. So ωB97M-V missed our pass mark (tenfold, with differences under 50% off and 85% right in sign). No transition metal's rate was checked, nor the slowing at low pressure. These rates aren't in the simulation.", "Ru(CH2CHCH2)2(cod)": {"fastest_at_400_°C": "Ru(CH2CHCH2)2(cod) → Ru(CH2CHCH2)2 + cod", "doubts": ["A cyclic diene can pass its hydrogens to the metal and on to another ligand, or lose them as H2, in several steps, which the total lacks.", "Some of these results are doubtful; see the notes after them."], "log10 of a ceiling on the calculated channels' forward rate per second at 200, 300 and 400 °C": {"ωB97M-V": [-3.5, 0.9, 3.9], "PBE0-D3(BJ)": [-3.3, 1.1, 4.2], "r²SCAN-D4": [-2.5, 1.7, 4.6], "ωB97M(2)": [-7.9, -2.9, 0.6], "CCSD(T)": [-6.0, -1.3, 2.0]}, "notes_on_the_results": {"doubts": ["ωB97M-V's energy of Ru(CH2CHCH2)2(cod) → Ru(CH2CHCH2)2 + cod is 29 kJ/mol below CCSD(T)'s 273 (both electronic), so the main value is unsure.", "The energy of Ru(CH2CHCH2)2(cod) → Ru(CH2CHCH2)2 + cod by ωB97M(2) lies 37 kJ/mol outside the other functionals' 244 to 254 (all electronic). Either side may be wrong."]}}, "CH3CH2OH": {"fastest_at_400_°C": "CH3CH2OH → C2H4 + H2O", "log10 of the calculated channels' forward rate per second at 200, 300 and 400 °C": {"ωB97M-V": [-16.4, -11.2, -7.5], "PBE0-D3(BJ)": [-16.1, -10.9, -7.2], "r²SCAN-D4": [-14.7, -9.7, -6.2], "ωB97M(2)": [-16.9, -11.6, -7.8], "CCSD(T)": [-17.1, -11.8, -7.9]}}}}, "simulated_growth": {"about": "Simulated every 25 °C. Growth is the metal's atoms a nm² in the last cycle, and counts from 0.15. It's unlimited, as in chemical vapour deposition, if it's over 30 or if a dose of the precursor by itself still deposits over a quarter as much after 200 to 1,900 s of it, on the shared steps, which lack any traps or routes that this cycle's add. That deposit may then still be changing, by tenfold or more. What one reactant deposits otherwise is named at about that share, and etching is a net loss of the metal. Such rates assume an endless supply of gas. Self-limited growth needn't be saturated, since the cycle may clear the residues that stop a reactant by itself. A window is where growth is self-limited, the metal's share of the deposit is within 9 at.% of the film's, the precursor doesn't go on depositing with its residues, and no foreign solid is named. One is named only if it's favoured at the end of every dose (in unlimited growth, of the precursor's), among the elements and the incomplete set of compounds, nearly all binary, that were calculated. The face also has to hold over one atom a nm² of each of its foreign elements, even if only in whole ligands, so a solid may be favoured within a window too. Of several, the one that gains most for each of its atoms is named, though another may be more stable. All four functionals put every checked deposition from a halide, a carbonyl or RuO4 too far uphill, by about half of its enthalpy's mean size, so a lack of growth, or etching, may be false even where they agree.", "doubt": "The precursor's carbon has no sink in the model's main runs, so any that stays shuts the face, and limits the growth by assumption. A lack of deposition by the precursor alone, or a window's upper end, is therefore no sign that it's stable. In the other limit, if its carbon can also become graphite with no barrier, which may be too easy, the precursor alone first goes on depositing at 350 °C in rev-vdW-DF2. Only bare C atoms and chains become graphite, so any other fragments can jam the face, and delay that by over 100 K.", "rev-vdW-DF2": {"outcomes": {"50 to 650 °C": "no growth of Ru, with solid C favoured"}, "°C": [100, 150, 200, 250, 300, 350, 400], "Ru in a cycle": [0, 0, 0, 0, 0, 0, 0], "Ru from the precursor alone, with no sink for its carbon": [0, 0, 0, 0, 0, 0, 0], "Ru from the precursor alone, if its residues can form solids, and its carbon graphite, with no barrier": [0.02, 0, 0, 0, 0, 2.2, 2.2], "C left in broken ligands by its first dose": [15, 17, 17, 18, 18, 18, 18], "at_400_°C_where_the_cycles_give_no_growth": {"left_on_each_nm2": {"CCHCHC*": 4.4}}}, "r²SCAN+rVV10": {"outcomes": {"50 to 650 °C": "no growth of Ru, with solid C favoured"}, "°C": [100, 150, 200, 250, 300, 350, 400], "Ru in a cycle": [0, 0, 0, 0, 0, 0, 0], "Ru from the precursor alone, with no sink for its carbon": [0, 0, 0, 0, 0, 0, 0], "Ru from the precursor alone, if its residues can form solids, and its carbon graphite, with no barrier": [0.0094, 0, 0, 0, 0, 0, 2.2], "C left in broken ligands by its first dose": [15, 17, 17, 17, 18, 18, 18], "at_400_°C_where_the_cycles_give_no_growth": {"left_on_each_nm2": {"CCHCHC*": 4.4}}}, "optB88-vdW": {"outcomes": {"50 to 650 °C": "no growth of Ru, with solid C favoured"}, "°C": [100, 150, 200, 250, 300, 350, 400], "Ru in a cycle": [0, 0, 0, 0, 0, 0, 0], "Ru from the precursor alone, with no sink for its carbon": [0, 0, 0, 0, 0, 0, 0], "Ru from the precursor alone, if its residues can form solids, and its carbon graphite, with no barrier": [0, 0, 0, 0, 0, 2.2, 2.3], "C left in broken ligands by its first dose": [16, 17, 17, 18, 18, 18, 18], "at_400_°C_where_the_cycles_give_no_growth": {"left_on_each_nm2": {"CCHCHC*": 4.4}}}, "RPBE": {"outcomes": {"50 to 475 °C": "no growth of Ru", "500 to 650 °C": "no growth of Ru, with solid C favoured"}, "°C": [100, 150, 200, 250, 300, 350, 400], "Ru in a cycle": [0, 0, 0, 0, 0, 0, 0], "Ru from the precursor alone, with no sink for its carbon": [0, 0, 0, 0, 0, 0, 0], "Ru from the precursor alone, if its residues can form solids, and its carbon graphite, with no barrier": [0, 0, 0, 0, 0, 0, 0], "C left in broken ligands by its first dose": [0, 0, 0, 0, 0, 0, 0], "at_400_°C_where_the_cycles_give_no_growth": {"left_on_each_nm2": {"C*": 0.67, "O*": 0.15}, "most_limiting_step": "The face is still slowly filling with C, of which the doses remove less than they bring."}}, "rev-vdW-DF2, if every adsorbate crowds every other": {"50 to 650 °C": "no growth of Ru, with solid C favoured"}}, "one_simulated_cycle": {"about": "Cycle 100 of rev-vdW-DF2's simulation at 400 °C, on each nm². Only the largest amounts are given.", "doses": [{"dose": "Ru(CH2CHCH2)2(cod)", "gases_given_off_less_taken_up": {}, "left_after_its_purge": {"CCHCHC*": 4.4}}, {"dose": "CH3CH2OH", "gases_given_off_less_taken_up": {}, "left_after_its_purge": {"CCHCHC*": 4.4}}]}, "simulated_window_up_to_400_°C": {"rev-vdW-DF2": "none", "r²SCAN+rVV10": "none", "optB88-vdW": "none", "RPBE": "none", "agreement": "No functional has one.", "rev-vdW-DF2, if every adsorbate crowds every other": "none"}}